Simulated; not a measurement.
{"formula": "Ni12SiAs3", "space_group": "P4/mmm", "property": "orbital make-up of the electronic states", "method": {"name": "r²SCAN, with Löwdin's projections of the states", "program": "our DFT code", "known_error": "In our tests on 61 crystals, our DFT code and VASP agreed within 0.05 eV on a centre and 1 point on a share nine times in ten, but another choice of orbitals often changes a share by 10 to 60% of itself, and typically moves a centre by 0.1 eV, or by 0.3 for an early metal's d and 0.7 for a metal's p."}, "notes": ["Our DFT code projects the states on free atoms' orbitals, made orthogonal by Löwdin's method, and our own script averages over energy, so counts and shares are approximate.", "A shell's centre is the mean energy of the middle 80% of its filled states, over all its element's atoms, and its marks are the means around their 10% and 90% points. Its count includes its share of the bonds, so a formally empty shell has one too.", "Energies are from the Fermi level, and states are counted down to −12 eV, or −17 for Si 3p, As 4s and As 4p. A shell may have gaps between its marks, so its centre is a mean and needn't be a level. Weight in a distant band can pull a mark far out, and the centre too.", "Densities of states are of both spins, and are converged to about 5%, except beside narrow peaks and in dips. Those at the Fermi level are averaged over about 0.1 eV, so beside a steep edge they take in its tail.", "The rest of the states lies in shells that aren't named, such as most elements' outer s, or in no orbital, as between the atoms. Most metals' empty p shells aren't projected on, so their neighbours' counts and shares take in part of that weight."], "caution": "The crystal's structure or ground state is in some doubt; see the notes after the results.", "structure": {"cell": {"a": 3.527, "c": 14.153}, "sites": [["Ni", "1a", 0, 0, 0], ["Ni", "1b", 0, 0, 0.5], ["Ni", "2g", 0, 0, 0.2471], ["Ni", "4i", 0, 0.5, 0.1196], ["Ni", "4i", 0, 0.5, 0.3732], ["Si", "1c", 0.5, 0.5, 0], ["As", "1d", 0.5, 0.5, 0.5], ["As", "2h", 0.5, 0.5, 0.2463]], "relaxed_in": "r²SCAN", "starting_structure": "a calculated one from the Alexandria database"}, "values": {"filled_shells": {"Ni 3d": {"electrons_per_atom": 8.9, "centre_eV": -2.21, "lower_mark_eV": -4.3, "upper_mark_eV": -0.8}, "Si 3p": {"electrons_per_atom": 3.0, "centre_eV": -5.26, "lower_mark_eV": -7.7, "upper_mark_eV": -2.7}, "As 4s": {"electrons_per_atom": 1.7, "centre_eV": -12.84, "lower_mark_eV": -14.3, "upper_mark_eV": -5.5}, "As 4p": {"electrons_per_atom": 3.7, "centre_eV": -5.94, "lower_mark_eV": -8.0, "upper_mark_eV": -2.9}}, "states_at_the_fermi_level_per_eV_per_atom": 0.74, "mean_states_per_eV_per_atom_in_ranges_from_the_fermi_level": {"−1.5 to 0 eV": 1.58, "−0.3 to 0 eV": 0.7, "0 to 0.3 eV": 0.91, "0 to 1.5 eV": 0.51}, "shares_at_the_fermi_level_percent": {"Ni 3d": 80, "As 4p": 14, "Si 3p": 2, "As 4s": 1, "the rest": 4}, "states_at_the_fermi_level_per_eV_per_atom_of_its_element": {"Ni 3d": 0.79, "Si 3p": 0.19, "As 4s": 0.039, "As 4p": 0.54}}, "ground_state": {"method": "r²SCAN", "program": "our DFT code", "energy_above_hull_meV_per_atom": 58, "magnetic_order": "ferromagnetic", "kind_of_order_is_decided_in_this_method": false}, "notes_on_the_results": {"notes": ["Within 1.5 eV of the Fermi level the density of states, per eV and atom and averaged over about 0.1 eV, is highest (3.64) at −1.40 eV. It stays above half of that from −1.83 to −1.02 eV, which reaches beyond those 1.5 eV. Within 1.5 eV of the Fermi level it is lowest (0.27) at +1.35 eV.", "The remaining notes are on the crystal's structure and ground state.", "The magnetic order is undecided, since the lowest states are too close to rank with confidence. DFT often gives a metal weak moments that the real one lacks, so this one's may not be real."]}, "run_times": {"this_property": ["Our DFT code, r²SCAN single point with density of states (16 atoms, 300 k-points, 1,805-point k-mesh for the density of states, spin-polarised): 79 s on 16 vCPUs (AMD EPYC)."]}}